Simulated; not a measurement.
{"formula": "Ti3GaC2", "space_group": "P6_3/mmc", "property": "surface energy and work function", "of": {"face": "(1 0 -1 0)", "terminations": ["TiGa, with TiC at 0.89 Å beneath it as cut", "TiC, with TiC at 0.89 Å beneath it as cut"]}, "method": {"name": "r²SCAN on a slab", "program": "dft", "known_error": "In our r²SCAN tests, work functions were 0.2 eV too low on average and up to 0.7 (37 faces of 16 crystals), and five elements' mean surface energies within 21% of measurement; compounds' are untested."}, "notes": ["The surface stress is rough: in our test on one face of a metal, it went from 0.8 to 1.9 N/m with the mesh and the thickness.", "The cut breaks 32.0 Ti–Ti (2.96 to 3.08 Å), 17.8 Ti–C (2.08 to 2.20 Å), 10.7 Ti–Ga (2.83 Å) and 7.1 Ga–Ga (3.08 Å) bonds per nm², for the two new faces together.", "The slab's two sides differ, so its energy and stress are their means, and any pair of numbers is in the order of the terminations.", "The slab is bare and stoichiometric. A learned potential (PET-OMat) chose its cut and starting positions, from which r²SCAN relaxed it, with its middle held. A reconstruction may have been missed, and no other thickness was tried."], "values": {"mean_surface_energy_J_per_m2": 3.16, "work_function_eV": [3.98, 4.14], "mean_tensile_surface_stress_averaged_over_directions_N_per_m": 0.6, "outer_atoms_move_out_from_slab_middle_A": [{"Ti": -0.15, "Ga": -0.22}, {"Ti": -0.16, "C": -0.22}]}, "structure": {"cell": {"a": 3.078, "c": 18.247}, "sites": [["Ti", "2a", 0, 0, 0], ["Ti", "4f", "1/3", "2/3", 0.1296], ["Ga", "2b", 0, 0, 0.25], ["C", "4f", "1/3", "2/3", 0.5709]], "relaxed_in": "r²SCAN", "starting_structure": "a calculated one from the Materials Cloud three-dimensional crystals database, as copied in the data set Massive Atomic Diversity", "slab": {"atoms": 48, "thickness_A": 10.7, "surface_cell": {"a": 3.08, "b": 18.25, "gamma": 90.0}}}, "ground_state": {"method": "r²SCAN", "program": "dft", "energy_above_hull_meV_per_atom": 0, "magnetic_order": "none"}, "notes_on_the_results": {"notes": ["Another cut of this face gives 2.86 J/m²."]}, "run_times": {"this_property": ["The learned potential PET-OMat, screening and relaxations of candidate slabs, 4 runs: from 35 s (at most 112 atoms, 1 face) to 99 s (at most 112 atoms, 13 faces) on 16 vCPUs (AMD EPYC), summing to 4.1 min.", "r²SCAN relaxation in a fixed cell, 4 runs (cell with vacuum): from 22 s (12 atoms, 144 k-points, 4 steps) to 13 min (48 atoms, 24 k-points, 6 steps) on 16 vCPUs, summing to 33 min.", "r²SCAN single point, 4 runs (12 atoms): from 10 s (1,296 k-points) to 82 s (1,404 k-points) on 4 vCPUs (AMD EPYC), summing to 2.6 min.", "r²SCAN single point, 3 runs (54 k-points, cell with vacuum): from 69 s to 3.4 min (both of those: 48 atoms) on 16 vCPUs, summing to 6.8 min.", "Together these used 12 vCPU-hours.", "These runs were for 4 cuts of its faces together."]}}